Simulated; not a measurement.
{"formula": "HgCd5O6", "space_group": "C2/m", "property": "pair of antisites", "of": {"defect": "Cd and Hg on each other's sites", "charge": 0}, "method": {"name": "r²SCAN supercell, relaxed in a fixed cell", "program": "dft", "known_error": "It wasn't checked against measurement; in our tests larger cells changed it by up to 0.52 eV, and may change it by more where the two atoms aren't neighbours or leave their sites."}, "notes": ["Two nearby atoms of unlike elements, from among Cd and Hg, were exchanged in a supercell of 60 atoms that repeats every 9.5 Å, and all atoms were relaxed in the fixed cell.", "An element's sites are numbered in the order in which the structure lists them.", "The values leave out spin–orbit coupling."], "caution": "The crystal's structure or ground state is in some doubt; see the notes after the results.", "values": {"energy_to_exchange_two_nearby_atoms_eV": 0.0}, "structure": {"cell": {"a": 5.806, "b": 10.029, "c": 5.804, "beta": 109.77}, "sites": [["Hg", "2a", 0, 0, 0], ["Cd", "2d", 0, 0.5, 0.5], ["Cd", "4g", 0, 0.3333, 0], ["Cd", "4h", 0, 0.1654, 0.5], ["O", "4i", 0.2579, 0, 0.7418], ["O", "8j", 0.2459, 0.3292, 0.7474]], "relaxed_in": "r²SCAN", "starting_structure": "a calculated one from the Alexandria database"}, "ground_state": {"method": "r²SCAN", "program": "dft", "energy_above_hull_meV_per_atom": 39, "magnetic_order": "none"}, "notes_on_the_results": {"notes": ["The cheapest pair is Cd3–Hg (3.34 Å), whose exchange takes 0.00 eV.", "The mean distance to the atoms that were nearest to each site goes from 2.35 to 2.41 Å with Hg on Cd3's site (6 O) and from 2.42 to 2.36 Å with Cd on Hg's site (6 O).", "A learned potential (PET-OMat) gave DFT its first guesses, and found no other low minimum by pushing the atoms around this pair, leaving aside any in which it goes back. Also relaxed: Cd1–Hg (3.34 Å), at the same energy; Cd2–Hg (3.34 Å), 0.02 eV higher.", "The remaining notes are on the crystal's structure and ground state.", "The ground state's bands, in r²SCAN, touch or overlap only slightly, and that functional can close a real gap."]}, "run_times": {"this_property": ["The learned potential PET-OMat, relaxations of a supercell with an antisite pair (60 atoms, 3 defect positions): 23 s on 16 vCPUs (AMD EPYC).", "r²SCAN relaxation in a fixed cell, 4 runs (60 atoms, 24 k-points): from 41 s (3 steps) to 78 s (4 steps) on 16 vCPUs, summing to 3.6 min.", "r²SCAN single point, 4 runs: from 51 s (12 atoms, 900 k-points) to 3.0 min (60 atoms, 180 k-points) on 16 vCPUs, summing to 8.3 min.", "r²SCAN single point (12 atoms, 120 k-points): 24 s on 4 vCPUs (AMD EPYC).", "Together these used 3.3 vCPU-hours.", "Its runs, timed or not, include those on the perfect crystal."]}}